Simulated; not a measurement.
{"material": "amorphous SiO₂/largely crystalline HfO₂ with an oxide layer of 75% Zr and 25% Al", "family": "dipole layers between amorphous silica and largely crystalline hafnia", "design": {"dopant": "Zr", "codopant": "Al", "share": 25}, "added_cations_1e14_per_cm2": {"Al": 1.81, "Zr": 5.44}, "method": "Learned potentials made this structure. NEP89 quenched the two films, and PET-MAD relaxed them, and then, with every mass set to 25 u, melted the middle of the stack at 5000 K, held it at 3200 K for 4.5 ps, cooled it to 1400 K in 9 ps and then to 100 K, and relaxed it. r²SCAN at 500 eV (PAW, Γ point, dipole correction) then relaxed it for up to 12 steps, towards 0.12 eV/Å. Atoms tagged 0 stayed where the potentials put them, and those tagged 2 moved as one body. The undoped stacks' and crystalline oxides' values were calculated beforehand in the DFT code, with the same PAW files. A threshold shift is the vacuum step of a blank, which is the same stack with a layer of HfO₂, less this stack's.", "check_against_measurements": "This method missed its check: for six elements, differences between mean shifts were 0.32 V off, where 0.25 was allowed and predicting no change gives 0.44. That supports a large change's direction, and not its size. The other quantities are unchecked. Measured with Al alone, in other stacks: +40 mV for each 10¹⁴/cm² (Suarez-Segovia et al., IEEE Electron Device Letters), and +0.12 V for 0.56 nm of its oxide (Zheng et al., IEEE Transactions on Electron Devices, 2022). No measured shift was compared for Zr.", "limits": "There is no silicon channel, gate metal or fixed charge, and the layer was put at the interface by hand. The potentials have no explicit long-range electrostatics. PET-MAD's energies favour large dipoles more than r²SCAN's do, so it probably exaggerates differences between layers. The slab's free faces can set its gap. The melt's height is fixed by an assumed volume for each oxide, which the added thickness mostly repeats.", "note": "This is one small glass. Its step scatters from glass to glass by 0.6 to 1.2 V, depending on the layer, so only the mean of many is a prediction. A state's shares are as the DFT code divides it among the atoms, and another division would give other shares.", "zero_of_the_shifts": "The blank only adds HfO₂ to HfO₂, which should shift nothing, yet its vacuum step lies 0.26 ± 0.05 V from that of the stack with no layer, for an unknown cause. So the zero of these shifts is unsure by about that much, and those from the blank were mostly more negative than the measured ones. This layer's mean shift is negative from the blank and positive from the stack with no layer, so the calculation doesn't show which way it moves a threshold.", "threshold_shift_of_all_cells_V": {"mean": -0.049, "standard_error": 0.066, "cells": 128, "mean_from_the_stack_with_no_layer": 0.216}, "r2SCAN": {"vacuum_step_hafnia_less_silica_eV": -1.055, "slab_gap_eV": 4.44, "highest_filled_state_shares": {"O": 0.95, "Si": 0.0, "Hf": 0.05, "Zr": 0.0, "Al": 0.0}, "lowest_empty_state_shares": {"O": 0.38, "Si": 0.0, "Hf": 0.58, "Zr": 0.03, "Al": 0.0}, "threshold_shift_V": -0.736, "largest_force_left_eV_per_angstrom": 0.11, "dopants": {"Al": {"effective_coordination_number": 3.94, "oxygen_bond_angstrom": 1.762, "share_of_its_oxygens_on_Si": 0.29, "share_of_its_oxygens_on_Hf": 0.71}, "Zr": {"effective_coordination_number": 4.93, "oxygen_bond_angstrom": 2.073, "share_of_its_oxygens_on_Si": 0.4, "share_of_its_oxygens_on_Hf": 0.4}}, "Si_O_Si_bridges": 43, "oxygens_on_one_Si": 10, "O_O_bonds": 0}, "structure_from_the_learned_potentials": {"cell_angstrom": [10.5, 10.5, 29.0], "elements": "O O Si O Si O Si O O O O Si O Si O O Si O O O O O O Si O O O O Si O O O Si Si Si O O Si O O Si O Si O O Si Si O O Si O Si Si O Si Si O O O O O O O O O O O Si O O Si Si Hf O O Hf O Hf Hf O O O O O O Hf O Hf O O O O O Hf Hf O Hf Hf O O Hf Hf O O Hf Hf Hf O O Hf O Hf O O O O O O Hf Hf O O O Hf O Hf O O O O O O O O O O O O Hf O O O Hf Hf O O O O O O Zr O O O O Zr Zr O Zr O O Zr O Al O Al Zr", "tags": "11100011000100101010111111001111011110100100110001010000101110011011010122222211221222221121222212211121121121211122221212121121112111112112112111111111111111111111111", "positions_angstrom": [[7.33, 4.873, 10.571], [3.524, 6.375, 9.481], [0.498, 6.275, 10.941], [10.055, 2.446, 8.964], [4.059, 4.326, 6.014], [10.076, 6.903, 7.806], [2.978, 7.194, 12.59], [0.132, 2.933, 14.138], [9.13, 8.247, 5.928], [6.52, 6.773, 7.769], [8.006, 0.011, 5.86], [3.951, 7.922, 9.884], [5.602, 4.932, 5.949], [1.937, 6.441, 5.707], [1.068, 7.302, 9.784], [5.473, 0.71, 6.597], [5.938, 6.928, 13.384], [7.048, 4.171, 8.001], [8.443, 9.084, 12.044], [9.766, 10.467, 7.713], [8.828, 0.319, 10.083], [5.554, 7.965, 9.862], [3.494, 9.231, 9.027], [3.186, 0.343, 9.333], [6.784, 2.616, 10.361], [9.674, 6.842, 11.662], [3.003, 5.303, 5.169], [2.064, 6.485, 7.332], [8.664, 0.14, 11.678], [8.836, 3.301, 12.292], [2.137, 3.9, 9.438], [4.4, 6.307, 12.884], [3.913, 1.186, 6.441], [8.273, 7.634, 11.411], [6.439, 3.995, 9.481], [6.277, 3.478, 12.703], [1.718, 6.216, 12.101], [9.46, 9.825, 6.223], [4.848, 4.185, 9.655], [7.665, 1.368, 8.054], [1.809, 9.397, 5.964], [8.058, 7.73, 9.796], [6.841, 5.403, 6.946], [6.835, 9.361, 7.973], [10.2, 0.463, 12.171], [0.652, 3.359, 9.944], [6.793, 7.977, 8.828], [0.389, 10.054, 5.439], [3.007, 0.001, 5.731], [7.439, 3.59, 11.6], [3.948, 2.685, 5.722], [3.45, 4.783, 9.053], [1.074, 7.456, 8.167], [0.328, 6.162, 5.402], [9.141, 1.09, 8.729], [9.542, 6.713, 6.28], [1.958, 9.583, 16.169], [3.537, 4.511, 7.495], [4.356, 0.864, 10.339], [5.913, 8.231, 14.262], [0.041, 4.825, 10.356], [3.166, 1.264, 7.886], [1.465, 8.93, 7.527], [0.969, 2.516, 11.274], [3.406, 8.175, 11.393], [2.218, 7.992, 5.202], [9.1, 4.787, 14.429], [9.056, 3.165, 13.927], [8.254, 5.712, 6.166], [1.745, 0.394, 10.135], [6.946, 0.243, 7.103], [1.174, 0.93, 11.616], [9.856, 8.857, 23.394], [2.853, 2.36, 21.825], [8.102, 4.764, 23.821], [8.105, 0.95, 22.306], [9.851, 2.362, 21.822], [4.604, 0.95, 22.309], [3.046, 3.156, 16.532], [8.086, 1.144, 20.236], [2.853, 7.608, 21.809], [1.105, 10.002, 23.826], [10.186, 8.613, 17.591], [8.108, 10.006, 23.827], [9.855, 5.081, 22.006], [6.355, 8.859, 23.398], [6.353, 10.335, 22.017], [1.106, 6.196, 22.289], [5.992, 4.211, 19.281], [8.455, 3.381, 19.109], [4.601, 10.006, 23.831], [4.841, 3.142, 15.56], [9.86, 7.608, 21.806], [2.855, 3.613, 23.407], [6.354, 3.617, 23.402], [8.102, 2.32, 23.778], [2.646, 2.518, 19.726], [9.853, 3.614, 23.404], [9.856, 10.335, 22.01], [6.787, 6.958, 17.934], [4.549, 0.257, 18.148], [7.562, 5.099, 18.483], [4.606, 2.318, 23.782], [2.998, 4.091, 18.432], [6.502, 7.896, 19.679], [1.105, 0.949, 22.304], [1.12, 5.13, 18.466], [1.14, 6.336, 20.161], [1.104, 7.56, 23.765], [9.74, 7.755, 19.623], [1.105, 4.758, 23.822], [0.771, 4.673, 14.876], [4.526, 0.191, 16.173], [4.584, 1.434, 20.011], [6.355, 5.082, 22.001], [8.107, 7.566, 23.76], [6.35, 2.361, 21.822], [2.856, 5.078, 22.008], [2.745, 7.725, 19.686], [8.105, 6.199, 22.287], [4.584, 7.001, 20.089], [4.606, 4.762, 23.823], [8.063, 6.361, 20.17], [2.854, 8.857, 23.397], [5.819, 9.259, 18.35], [9.828, 2.026, 19.636], [1.1, 2.315, 23.779], [8.223, 8.911, 19.775], [1.034, 4.016, 16.693], [0.907, 8.904, 19.784], [6.356, 7.611, 21.808], [7.166, 10.111, 15.939], [1.236, 1.091, 20.161], [0.81, 3.556, 19.663], [7.944, 2.318, 14.715], [10.246, 1.006, 18.019], [4.608, 7.565, 23.76], [6.106, 1.635, 17.752], [6.551, 2.378, 19.594], [2.854, 10.333, 22.013], [8.204, 7.161, 15.754], [2.799, 1.549, 17.932], [4.605, 6.197, 22.287], [1.069, 10.086, 18.097], [7.327, 0.895, 12.184], [2.351, 1.826, 15.279], [3.08, 9.467, 18.741], [6.268, 5.613, 14.324], [2.229, 0.479, 12.753], [5.024, 0.824, 13.817], [5.327, 1.58, 11.946], [0.576, 6.611, 15.6], [2.234, 6.798, 17.899], [2.66, 8.005, 13.935], [3.877, 2.95, 12.54], [2.531, 7.676, 15.998], [4.568, 4.174, 13.82], [4.404, 7.69, 16.347], [3.095, 0.241, 14.556], [7.016, 6.948, 12.188], [7.474, 4.525, 16.653], [6.343, 1.305, 15.568], [9.75, 6.105, 18.076], [7.741, 5.498, 15.298], [2.797, 4.733, 14.869], [9.747, 7.236, 16.605], [6.341, 8.334, 16.319]]}, "structure_after_r2SCAN": {"cell_angstrom": [10.5, 10.5, 29.0], "elements": "O O Si O Si O Si O O O O Si O Si O O Si O O O O O O Si O O O O Si O O O Si Si Si O O Si O O Si O Si O O Si Si O O Si O Si Si O Si Si O O O O O O O O O O O Si O O Si Si Hf O O Hf O Hf Hf O O O O O O Hf O Hf O O O O O Hf Hf O Hf Hf O O Hf Hf O O Hf Hf Hf O O Hf O Hf O O O O O O Hf Hf O O O Hf O Hf O O O O O O O O O O O O Hf O O O Hf Hf O O O O O O Zr O O O O Zr Zr O Zr O O Zr O Al O Al Zr", "tags": "11100011000100101010111111001111011110100100110001010000101110011011010122222211221222221121222212211121121121211122221212121121112111112112112111111111111111111111111", "positions_angstrom": [[7.358, 4.836, 10.566], [3.53, 6.379, 9.455], [0.502, 6.264, 10.928], [10.055, 2.446, 8.964], [4.059, 4.326, 6.014], [10.076, 6.903, 7.806], [2.987, 7.204, 12.526], [0.193, 2.917, 14.037], [9.13, 8.247, 5.928], [6.52, 6.773, 7.769], [8.006, 0.011, 5.86], [3.956, 7.927, 9.84], [5.602, 4.932, 5.949], [1.937, 6.441, 5.707], [1.068, 7.295, 9.781], [5.473, 0.71, 6.597], [5.928, 6.938, 13.276], [7.048, 4.171, 8.001], [8.483, 9.064, 12.022], [9.766, 10.467, 7.713], [8.846, 0.299, 10.067], [5.559, 7.974, 9.865], [3.512, 9.217, 8.957], [3.186, 0.317, 9.298], [6.773, 2.593, 10.32], [9.676, 6.818, 11.645], [3.003, 5.303, 5.169], [2.064, 6.485, 7.332], [8.692, 0.121, 11.662], [8.889, 3.209, 12.198], [2.144, 3.905, 9.424], [4.402, 6.314, 12.77], [3.913, 1.186, 6.441], [8.293, 7.625, 11.372], [6.443, 3.994, 9.479], [6.342, 3.428, 12.695], [1.718, 6.211, 12.09], [9.46, 9.825, 6.223], [4.86, 4.204, 9.651], [7.665, 1.368, 8.054], [1.809, 9.397, 5.964], [8.081, 7.733, 9.761], [6.841, 5.403, 6.946], [6.835, 9.361, 7.973], [10.23, 0.448, 12.138], [0.668, 3.348, 9.934], [6.793, 7.977, 8.828], [0.389, 10.054, 5.439], [3.007, 0.001, 5.731], [7.47, 3.53, 11.565], [3.948, 2.685, 5.722], [3.457, 4.784, 9.05], [1.074, 7.456, 8.167], [0.328, 6.162, 5.402], [9.141, 1.09, 8.729], [9.542, 6.713, 6.28], [1.996, 9.549, 16.063], [3.537, 4.511, 7.495], [4.364, 0.81, 10.293], [5.896, 8.258, 14.124], [0.058, 4.808, 10.362], [3.166, 1.264, 7.886], [1.465, 8.93, 7.527], [1.02, 2.489, 11.241], [3.374, 8.195, 11.327], [2.218, 7.992, 5.202], [9.111, 4.746, 14.287], [9.109, 3.109, 13.839], [8.254, 5.712, 6.166], [1.741, 0.358, 10.08], [6.946, 0.243, 7.103], [1.201, 0.898, 11.568], [9.87, 8.836, 23.225], [2.867, 2.338, 21.656], [8.116, 4.742, 23.652], [8.119, 0.928, 22.137], [9.865, 2.34, 21.653], [4.618, 0.928, 22.14], [3.051, 3.131, 16.379], [8.097, 1.115, 20.066], [2.867, 7.586, 21.64], [1.118, 9.98, 23.657], [10.216, 8.569, 17.435], [8.121, 9.984, 23.658], [9.869, 5.059, 21.837], [6.369, 8.837, 23.229], [6.367, 10.313, 21.848], [1.12, 6.174, 22.12], [6.015, 4.18, 19.116], [8.471, 3.33, 18.895], [4.615, 9.984, 23.662], [4.853, 3.1, 15.429], [9.874, 7.586, 21.637], [2.869, 3.592, 23.238], [6.368, 3.595, 23.233], [8.116, 2.298, 23.609], [2.648, 2.471, 19.563], [9.867, 3.592, 23.235], [9.87, 10.313, 21.841], [6.804, 6.928, 17.766], [4.561, 0.216, 18.008], [7.576, 5.059, 18.303], [4.62, 2.296, 23.613], [2.995, 4.042, 18.284], [6.516, 7.852, 19.517], [1.118, 0.927, 22.135], [1.114, 5.078, 18.305], [1.143, 6.292, 19.994], [1.118, 7.538, 23.596], [9.757, 7.716, 19.46], [1.119, 4.736, 23.653], [0.813, 4.686, 14.69], [4.59, 0.068, 16.046], [4.602, 1.391, 19.859], [6.368, 5.06, 21.832], [8.121, 7.544, 23.591], [6.364, 2.339, 21.653], [2.87, 5.056, 21.839], [2.755, 7.678, 19.527], [8.119, 6.177, 22.118], [4.597, 6.956, 19.934], [4.62, 4.741, 23.654], [8.084, 6.311, 19.992], [2.868, 8.835, 23.228], [5.831, 9.223, 18.219], [9.83, 1.986, 19.457], [1.114, 2.293, 23.61], [8.24, 8.861, 19.626], [1.068, 4.018, 16.506], [0.926, 8.861, 19.632], [6.37, 7.589, 21.639], [7.233, 10.079, 15.848], [1.246, 1.044, 19.984], [0.808, 3.504, 19.491], [8.023, 2.246, 14.636], [10.271, 0.979, 17.84], [4.622, 7.543, 23.591], [6.114, 1.594, 17.599], [6.563, 2.351, 19.436], [2.868, 10.311, 21.844], [8.216, 7.14, 15.586], [2.83, 1.501, 17.775], [4.619, 6.175, 22.118], [1.088, 10.06, 17.956], [7.354, 0.869, 12.148], [2.418, 1.76, 15.156], [3.104, 9.403, 18.576], [6.264, 5.627, 14.208], [2.279, 0.429, 12.666], [5.054, 0.786, 13.729], [5.343, 1.54, 11.884], [0.591, 6.602, 15.428], [2.256, 6.723, 17.758], [2.698, 8.035, 13.859], [3.938, 2.948, 12.418], [2.544, 7.637, 15.91], [4.615, 4.166, 13.722], [4.425, 7.611, 16.2], [3.136, 0.151, 14.465], [7.013, 6.943, 12.094], [7.471, 4.485, 16.476], [6.4, 1.26, 15.462], [9.76, 6.059, 17.884], [7.758, 5.478, 15.142], [2.834, 4.712, 14.719], [9.76, 7.213, 16.437], [6.346, 8.318, 16.183]]}, "run_times": ["melt and quench of 2 cells with the learned potential PET-MAD, 64 runs (167 atoms): 2,811 to 7,148 s each on 4 vCPUs (AMD EPYC, Intel Xeon).", "r²SCAN relaxation, 128 runs (167 atoms): 130 to 963 s each on 16 vCPUs (AMD EPYC, Intel Xeon).", "HSE06 single point, 4 runs (167 atoms): 444 to 1,041 s each on 16 vCPUs (AMD EPYC, Intel Xeon)."]}